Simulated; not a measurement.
{"formula": "Ba2FeScO5", "space_group": "P2_1/m", "property": "magnetic ordering temperature, exchange couplings and magnons", "method": {"name": "r²SCAN+U (U = 2.5 eV on Fe) fit to collinear orders' energies, with a classical Monte Carlo", "program": "The DFT code and UppASD 6.0.2", "known_error": "On oxides and fluorides with a U it was mostly too low, and came within a quarter of the measured ordering temperature for 7 of 9 in our first test but only 1 of 11 in a second, where it gave 0.1 to 2 times the measured one, and it was far too high for a ferromagnetic iodide."}, "notes": ["These values belong to the calculated collinear order, which may well not be the real one, and another order would have others.", "The couplings are from the energies of collinear orders, with the relaxed crystal held. 21 runs were made, in cells of up to 36 atoms. The k-meshes have 16 to 36 points.", "The model leaves out anisotropy, which can hold a collinear order against a small gain.", "The Curie–Weiss temperature is much rougher than an ordering temperature, and can have the wrong sign where couplings compete.", "A coupling's neighbours are the number of such pairs that an atom of its first site has, on average.", "With the same couplings, quantum spins S would have mean-field and Curie–Weiss temperatures (S + 1)/S times as large as these classical ones.", "With a U the couplings and magnons may still be too strong. Classical spins order too low, which can hide that in the temperature.", "The remaining notes are on the crystal's structure and ground state.", "In our tests on oxides, the gap in r²SCAN with a U missed measured ones by 0.5 eV on average, and was about as often too wide as too narrow.", "r²SCAN+U can choose the wrong magnetic order, or give one to a crystal that really has none."], "caution": "Some of these results are doubtful; see the notes after them.", "values": {"neel_temperature_K": null, "mean_field_temperature_K": null, "curie_weiss_temperature_K": -34, "model_keeps_the_order": false, "magnon_bandwidth_meV": null, "mean_spins_with_what_they_induce_μB": {"Fe": 5.0}, "chief_couplings": [{"pair": "Fe–Fe", "distance_Å": 4.97, "neighbours": 2, "spins": "half opposed", "J_meV": 0.04}, {"pair": "Fe–Fe", "distance_Å": 5.23, "neighbours": 2, "spins": "half opposed", "J_meV": -0.4}, {"pair": "Fe–Fe", "distance_Å": 5.38, "neighbours": 2, "spins": "half opposed", "J_meV": -1.62}, {"pair": "Fe–Fe", "distance_Å": 5.89, "neighbours": 2, "spins": "opposed", "J_meV": -1.44}, {"pair": "Fe–Fe", "distance_Å": 7.17, "neighbours": 2, "spins": "opposed", "J_meV": -0.15}, {"pair": "Fe–Fe", "distance_Å": 7.31, "neighbours": 2, "spins": "parallel", "J_meV": -0.1}, {"pair": "Fe–Fe", "distance_Å": 7.74, "neighbours": 2, "spins": "opposed", "J_meV": -0.54}, {"pair": "Fe–Fe", "distance_Å": 8.75, "neighbours": 2, "spins": "half opposed", "J_meV": -0.25}, {"pair": "Fe–Fe", "distance_Å": 9.28, "neighbours": 4, "spins": "parallel", "J_meV": 0.01}, {"pair": "Fe–Fe", "distance_Å": 9.39, "neighbours": 4, "spins": "opposed", "J_meV": 0.0}]}, "structure": {"cell": {"a": 7.171, "b": 5.888, "c": 7.311, "beta": 115.43}, "sites": [["Ba", "2e", 0.1383, 0.25, 0.3659], ["Ba", "2e", 0.6263, 0.25, 0.8837], ["Fe", "2e", 0.6673, 0.25, 0.3403], ["Sc", "2e", 0.1079, 0.25, 0.8786], ["O", "2a", 0, 0, 0], ["O", "2e", 0.384, 0.25, 0.1695], ["O", "2e", 0.791, 0.25, 0.6225], ["O", "4f", 0.2297, 0.004, 0.7445]], "relaxed_in": "r²SCAN+U (U = 2.5 eV on Fe)", "starting_structure": "a guess, made by putting other elements into another crystal's structure, and relaxing or resizing it with learned potentials"}, "ground_state": {"method": "r²SCAN+U", "program": "dft", "energy_above_hull_meV_per_atom": 0, "magnetic_order": "antiferromagnetic"}, "notes_on_the_results": {"notes": ["They are fitted to E = −Σ J e·e over pairs of unit vectors, so a positive J favours parallel spins. There are 10 couplings, out to 9.4 Å, which take in those of longer bonds. The fit has no separate term for 2 bonds within that reach. The fit misses the energies by 0.00 meV per spin, where those energies span 6.5 meV per spin.", "All of one atom's couplings add up to: Fe +4.09 meV. In such a sum each counts as positive where it favours this order. In the model, parallel spins lie 6.5 meV per spin above this order, with the structure held.", "Cooled in UppASD, the model ends in a spiral or canted state, 0.08 meV per spin below this order. That gain is 3.6% of the cooled state's energy. In that state the Fe–Fe pairs at 5.38 Å that are parallel in this order have a mean cosine of −0.28, and the Fe–Fe pairs at 5.38 Å that are opposed in this order have a mean cosine of −0.14.", "In a classical Monte Carlo (UppASD) the cooled state orders at 6.0 K, against 16 K in mean field. Since that state isn't the collinear order that was calculated, neither of its temperatures is given as a value. In one direction the order has next to no stiffness, so the Monte Carlo's figure depends much on the shape of the sample that was simulated, and isn't given as a value."]}, "run_times": {"this_property": ["r²SCAN+U single point, 19 runs (36 atoms, spin-polarised): from 11 s to 88 s (both of those: 18 k-points) on 16 vCPUs, summing to 6.7 min.", "r²SCAN+U single point, 2 runs (18 atoms, 36 k-points, spin-polarised): 23 to 31 s each on 4 vCPUs (AMD EPYC).", "UppASD, classical Heisenberg Monte Carlo temperature scan with the model's ground state (4 spins and 48 couplings per cell, supercells of some thousands of spins): 94 s on 16 vCPUs (AMD EPYC).", "Together these used 2.3 vCPU-hours."]}}